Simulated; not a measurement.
{"formula": "SrMgSi", "space_group": "Pnma", "property": "point defect", "of": {"defect": "interstitial H"}, "method": {"name": "DD-RSH-CAM supercell at one k-point, with the atoms held where r²SCAN left them after a search in PBEsol, and corrected for its size", "program": "VASP 6.6.1, with our DFT code for the band gap and the permittivities, our DFT code for the step to the valence-band top, and pydefect 0.10.1 for the correction", "known_error": "Hydrogen's levels were 0.13 eV from measured ones on average in eight semiconductors. Any check of this hybrid's levels against measurement, here or in the notes, used r²SCAN's step from the supercell's highest filled level to the valence-band top. None was repeated with the hybrid's own step, which is used here. That step is calculated in our DFT code, and is taken to be the same in VASP."}, "notes": ["Only its likeliest places were calculated, so a lower one may have been missed. Only the nearest neighbours are listed, so longer bonds may be left out.", "The remaining notes are on the crystal's structure and ground state.", "A real form can lie above another if it is made at high pressure or temperature. DFT can also misrank two forms, as r²SCAN puts rutile above anatase, and hcp Co above bcc."], "caution": "Some of these results are doubtful; see the notes after them.", "structure": {"cell": {"a": 7.82, "b": 4.597, "c": 8.476}, "sites": [["Sr", "4c", 0.0139, 0.25, 0.1843], ["Mg", "4c", 0.1427, 0.25, 0.5646], ["Si", "4c", 0.2824, 0.25, 0.8923]], "relaxed_in": "r²SCAN", "starting_structure": "a calculated one from the Materials Project"}, "values": {"host_band_gap_eV": 0.27, "stable_charges": [1, -1], "further_charges_may_be_stable": true, "transition_levels": [{"charges": "+1/-1", "above_valence_band_eV": 0.03, "below_conduction_band_eV": 0.24}]}, "ground_state": {"method": "r²SCAN", "program": "our DFT code", "energy_above_hull_meV_per_atom": 12, "magnetic_order": "none"}, "notes_on_the_results": {"notes": ["Those differ slightly, which adds to the error of any difference between the runs, and can by itself fail a check.", "Charges from +1 to −1 were calculated, in a supercell of 48 atoms whose images lie 11.5 Å apart. There, at one mean-value k-point, away from Γ, VASP relaxed eleven defect structures with PBEsol, and then, with r²SCAN, the best at each charge that the defect held. A relaxation stops, often at its first step in the second functional, once it is predicted to gain under 4 meV more in the first or 8 meV in the second, and that gain is counted. One that runs out of steps may have up to 50 meV left. The size correction (after Kumagai and Oba) uses a static permittivity of 24 to 30 by axis, from our DFT code's perturbation theory with r²SCAN. That functional gives this crystal a direct gap of only 0.27 eV, so the permittivity is a rough one, from a coarse k-mesh that avoids the points of high symmetry.", "VASP then ran DD-RSH-CAM on three of the defect's structures and on the perfect cell, with the atoms held. Those are the states that were stable in r²SCAN or might become so, and the hybrid hasn't tested any other charge. The valence-band top is the perfect cell's highest level, moved by DD-RSH-CAM's own step from its k-point to the true top, and the gap of 0.3 eV is DD-RSH-CAM's by our DFT code. The step from the perfect cell's highest filled level to the valence-band top is 0.35 eV, by two DD-RSH-CAM runs in our DFT code on r²SCAN's structures: the perfect supercell at its one k-point, and the crystal's own cell on a k-mesh. Having only one k-point shifts that level, usually downwards through the exact exchange, and counting the step from it cancels that error. DD-RSH-CAM's share of exact exchange falls from 100% at short range to 6% at long range, which is the inverse of the crystal's electronic permittivity, and is half way between at 0.4 Å.", "As the Fermi level rises through the gap, the defect's charge goes from +1 to −1. (+1/−1) lies 0.03 eV above the valence-band top and 0.24 eV below the conduction-band bottom. It takes more than one electron at once, but there the charge 0 lies 0.02 eV higher by a hydrogen-like estimate, so near that a negative U isn't shown.", "Counting from the valence-band top, the study from r²SCAN's energies, in HSE06's gap of 0.4 eV, has (+1/−1) at 0.10 eV. That puts (+1/−1) 0.26 eV below HSE06's conduction-band bottom.", "At a charge of +1, it has 1 Si at 1.58 Å. At a charge of −1, it has 1 Mg at 1.87 Å and 3 Sr at 2.27 to 2.42 Å.", "The level (+1/−1) lies so near the valence-band top that the charge +1 may not be stable.", "The remaining notes are on the crystal's structure and ground state.", "The crystal lies 12 meV per atom above another structure of this formula, one built by analogy with a form of BaMgSi, in space group P4/nmm.", "In r²SCAN, a gap as narrow as this crystal's is often half the real one, or less."]}, "run_times": {"this_property": ["Our DFT code, r²SCAN DFPT permittivity and Born charges with their ground state (12 atoms, 128 k-points, 686-point k-mesh for the density and further k-points of its own for the field's response): 77 s on 16 vCPUs (AMD EPYC).", "Our DFT code, RPA@r²SCAN dielectric matrix at one q-point with its ground state (12 atoms, 2 k-points, 1,271 empty bands, 150 eV screening cutoff): 40 s on 16 vCPUs (Intel Xeon).", "Our DFT code, DD-RSH-CAM single point (12 atoms, 54 k-points): 85 s on 16 vCPUs (Intel Xeon).", "Our DFT code, DD-RSH-CAM's screened stand-in single point with band energies, 3 runs (12 atoms, 54 k-points): from 1.9 min (bands at 4 k-points) to 3.7 min (bands at 8 k-points) on 16 vCPUs (Intel Xeon), summing to 8.1 min.", "Our DFT code, r²SCAN single point (12 atoms, 45 k-points): 5 s on 4 vCPUs (AMD EPYC).", "Our DFT code, HSE06 single point with band energies, 2 runs (12 atoms, 54 k-points, bands at 4 k-points): 80 to 91 s each on 16 vCPUs (Intel Xeon).", "Our DFT code, r²SCAN single point with band energies (12 atoms, 72 k-points, bands at 4 k-points): 7 s on 4 vCPUs (AMD EPYC).", "Our DFT code, r²SCAN DFPT permittivity and Born charges with their ground state (12 atoms, 45 k-points): 98 s on 16 vCPUs (Intel Xeon).", "Our DFT code, r²SCAN DFPT Γ-point phonons with their ground state (12 atoms, 45 k-points): 7.0 min on 16 vCPUs (Intel Xeon).", "pydefect, finite-size charge corrections, 13 runs: 2 to 3 s each on 4 vCPUs, summing to 32 s.", "Our DFT code, DD-RSH-CAM single point of the perfect supercell for the step to the valence-band top (48 atoms, 1 k-point): 17 s on 16 vCPUs (Intel Xeon).", "Our DFT code, DD-RSH-CAM single point with band edges for the step to the valence-band top (12 atoms, 72 k-points): 24 s on 16 vCPUs (Intel Xeon).", "Its runs, timed or not, include those on the perfect crystal, and the semilocal search for the defect's structures."]}}